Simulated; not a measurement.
{"formula": "LiPtF6", "space_group": "R-3", "property": "orbital make-up of the electronic states", "method": {"name": "r²SCAN, with Löwdin's projections of the states", "program": "our DFT code", "known_error": "In our tests on 61 crystals, our DFT code and VASP agreed within 0.05 eV on a centre and 1 point on a share nine times in ten, but another choice of orbitals often changes a share by 10 to 60% of itself, and typically moves a centre by 0.1 eV, or by 0.3 for an early metal's d and 0.7 for a metal's p."}, "notes": ["Our DFT code projects the states on free atoms' orbitals, made orthogonal by Löwdin's method, and our own script averages over energy, so counts and shares are approximate.", "A shell's centre is the mean energy of the middle 80% of its filled states, over all its element's atoms, and its marks are the means around their 10% and 90% points. Its count includes its share of the bonds, so a formally empty shell has one too.", "What a shell has below the lowest energy that is counted, as in the 2s bands of N, O and F, is left out, so its count can be short.", "Energies are from the Fermi level, and states are counted down to −12 eV. A shell may have gaps between its marks, so its centre is a mean and needn't be a level. Weight in a distant band can pull a mark far out, and the centre too.", "Densities of states are of both spins, and are converged to about 5%, except beside narrow peaks and in dips. Those at the Fermi level are averaged over about 0.1 eV, so beside a steep edge they take in its tail.", "The rest of the states lies in shells that aren't named, such as most elements' outer s, or in no orbital, as between the atoms. Most metals' empty p shells aren't projected on, so their neighbours' counts and shares take in part of that weight.", "These states are calculated without spin–orbit coupling, which would split Pt 5d.", "The remaining notes are on the crystal's structure and ground state.", "The ground state's two gaps alone don't show whether spin–orbit coupling has inverted the bands.", "Without a U, r²SCAN can turn an insulating oxide or halide with moments into a metal.", "The magnetic orders were compared without spin–orbit coupling, which is strong on Pt, and can change which is lowest.", "r²SCAN can give a metal moments that are too large, or that the real one lacks, and can choose the wrong order."], "caution": "The crystal's structure or ground state is in some doubt; see the notes after the results.", "structure": {"cell": {"a": 4.962, "c": 13.533}, "sites": [["Li", "3a", 0, 0, 0], ["Pt", "3b", 0, 0, 0.5], ["F", "18f", 0.0128, 0.3665, 0.2483]], "relaxed_in": "r²SCAN", "starting_structure": "a calculated one from the Materials Project"}, "values": {"filled_shells": {"Pt 5d": {"electrons_per_atom": 7.0, "centre_eV": -4.39, "lower_mark_eV": -6.9, "upper_mark_eV": -0.2}, "F 2p": {"electrons_per_atom": 5.5, "centre_eV": -3.25, "lower_mark_eV": -6.1, "upper_mark_eV": -1.4}}, "states_at_the_fermi_level_per_eV_per_atom": 0.54, "mean_states_per_eV_per_atom_in_ranges_from_the_fermi_level": {"−1.5 to 0 eV": 0.42, "−0.3 to 0 eV": 0.87, "0 to 0.3 eV": 0.42, "0 to 1.5 eV": 0.085}, "shares_at_the_fermi_level_percent": {"F 2p": 54, "Pt 5d": 45, "the rest": 2}, "states_at_the_fermi_level_per_eV_per_atom_of_its_element": {"Pt 5d": 1.92, "F 2p": 0.39}}, "ground_state": {"method": "r²SCAN", "program": "our DFT code", "energy_above_hull_meV_per_atom": 0, "magnetic_order": "ferromagnetic"}, "notes_on_the_results": {"notes": ["Within 1.5 eV of the Fermi level the density of states, per eV and atom and averaged over about 0.1 eV, is highest (1.10) at −0.30 eV. It stays above half of that from −0.53 to −0.03 eV. Within 1.5 eV of the Fermi level it is lowest (0.000) at the upper end of that range.", "The remaining notes are on the crystal's structure and ground state.", "The Pt ions lie on a symmetry axis and, by a rough count from the net moment, may have their d level partly filled. Uniform strains that split it led to no clearly lower state, but no run started from a Jahn–Teller distortion that alternates from ion to ion. So r²SCAN could have missed a gap that needs such a distortion, or an order of the orbitals or charges.", "Spin–orbit coupling takes the ground state's largest spin moment from 0.37 to 0.21 μB."]}, "run_times": {"this_property": ["Our DFT code, r²SCAN single point with density of states (8 atoms, 9×9×9 k-mesh, 16×16×16 k-mesh for the density of states, spin-polarised): 39 s on 16 vCPUs (AMD EPYC)."]}}